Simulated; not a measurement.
{"formula": "LaPt2Zn2", "space_group": "I4/mmm", "property": "electron–phonon coupling and superconductivity", "method": {"name": "Harmonic phonons and their coupling to the electrons by linear response in PBEsol, with spin–orbit coupling, and then the isotropic Eliashberg equations, with an assumed μ* of 0.13, the conventional value (arXiv:cond-mat/9604124), which we take at the phonons' root mean square energy", "program": "dft", "known_error": "In our tests on 11 heavy superconductors it gave 0.4 to 3.4 times the measured transition temperatures, and typically 0.8 times."}, "notes": ["The mesh of phonons stands for a supercell 16 Å wide. The electrons' smearing of 0.4 eV, with which the phonons were calculated, can hide a weak charge-density wave. For the sums over the Fermi surface, the phonons and their coupling were interpolated onto a much denser mesh.", "Our own script gets the gap at 0 K, which is Δ and not 2Δ, from the isotropic transition by Mitrović's fit, the coherence length from that gap, and the penetration depth from λ and the plasma energy, as means over directions for a crystal without defects.", "It's in PBEsol since we don't run r²SCAN's linear response with spin–orbit coupling."], "caution": "Some of these results are doubtful; see the notes after them.", "values": {"electron_phonon_coupling_lambda": 0.5, "lambda_by_the_element_that_moves": {"La": 0.1, "Pt": 0.29, "Zn": 0.11}, "three_lowest_branches_share_of_lambda_percent": 59, "most_strongly_coupled_share_of_the_zone_that_gives_half_of_lambda_percent": 35, "superconducting_temperature_K": 0.4, "superconducting_temperature_at_other_mu_star_K": {"0.10": 0.71, "0.16": 0.2}, "superconducting_temperature_anisotropic_K": 0.44, "superconducting_temperature_by_mcmillans_formula_K": 0.51, "superconducting_temperature_by_allen_and_dynes_formula_K": 0.52, "superconducting_gap_meV": 0.061, "london_penetration_depth_nm": 51, "coherence_length_nm": 1400, "sommerfeld_coefficient_with_phonon_enhancement_mJ_per_K2_per_mol_of_formula_units": 7.4, "states_of_both_spins_at_fermi_level_per_eV_per_atom": 0.42, "plasma_energy_eV": 4.7, "root_mean_square_fermi_speed_1e6_m_per_s": 0.62, "coupling_weighted_logarithmic_mean_phonon_energy_meV": 6.3, "coupling_weighted_root_mean_square_phonon_energy_meV": 10, "lambda_times_mean_square_phonon_energy_meV2": 50, "phonon_energy_below_which_half_of_lambda_lies_meV": 6.3, "highest_phonon_energy_meV": 25}, "structure": {"cell": {"a": 4.04, "c": 11.887}, "sites": [["La", "2a", 0, 0, 0], ["Pt", "4e", 0, 0, 0.3851], ["Zn", "4d", 0, 0.5, 0.25]], "relaxed_in": "r²SCAN", "starting_structure": "a calculated one from the Open Quantum Materials Database"}, "ground_state": {"method": "r²SCAN", "program": "dft", "energy_above_hull_meV_per_atom": 0, "magnetic_order": "none"}, "notes_on_the_results": {"notes": ["The values aren't for the structure given, but for the one to which it relaxes again in PBEsol without spin–orbit coupling, where its volume is 2.5% smaller.", "The anisotropic transition temperature is from equations that let the gap vary over the Fermi surface, and follow the density of states away from the Fermi level. At a quarter of that temperature, the middle 90% of the states at the Fermi level have gaps of 0.050 to 0.085 meV, a spread of 55% of their mean. With a transition under 1 K, that spread is unsure, and isn't among the values.", "With an eighth of the points on the mesh for the Fermi surface, λ comes out 2% higher, and the transition within 0.1 K. The full mesh's density of states is within 3% of the converged one. There were 2 runs, in which the phonons' mesh, the k-points and the Fermi surface's mesh stood for supercells of the following widths. At 11, 34 and 90 Å, the softest phonons depended much on their interpolation, and λ was 0.48. The run at 16, 32 and 96 Å gave this result. At q = (0.5, 0, 0.5) in the reciprocal axes of the cell that is given, where a distortion would double the primitive cell, the phonons are merely interpolated, so an instability there could be missed. Plainly interpolated, some phonons would be imaginary, and only their correction on a finer mesh of k-points makes them real, so λ is rougher than usual."]}, "run_times": {"this_property": ["PBEsol single point, 2 runs (5 atoms): 4 s (100 k-points) and 8 s (972 k-points) on 4 vCPUs (Intel Xeon).", "PBEsol relaxation (5 atoms, 400 k-points, 6 steps): 11 s on 4 vCPUs (Intel Xeon).", "PBEsol+SOC DFPT electron–phonon coupling with its ground state, Boltzmann resistivity and Eliashberg equations, 2 runs (5 atoms): 2.1 h (256 k-points, 32-point q-mesh, 6,912-point fine k- and q-mesh) and 3.8 h (432 k-points, 16-point q-mesh, 8,192-point fine k- and q-mesh) on 60 vCPUs (Intel Xeon).", "Together these used 353 vCPU-hours."]}}